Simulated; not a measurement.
{"formula": "Zr3Mn8Zn", "space_group": "P3m1", "property": "altermagnetism and spin splitting", "method": {"name": "r²SCAN", "program": "dft", "known_error": "Its classing of a given order agreed with a second analysis for all 137 antiferromagnets in our tests, so it is as sure as the calculated order and structure."}, "notes": ["The remaining notes are on the crystal's structure and ground state.", "r²SCAN can give a metal moments that are too large, or that the real one lacks, and can choose the wrong order.", "r²SCAN's large moments on Mn made several metals' volumes over 5% too large in our tests."], "caution": "The crystal's structure or ground state is in some doubt; see the notes after the results.", "values": {"is_altermagnet": false, "largest_spin_moment_within_a_sphere_μB": 3.34}, "structure": {"cell": {"a": 5.182, "c": 8.238}, "sites": [["Zr", "1a", 0, 0, 0], ["Zr", "1a", 0, 0, 0.3636], ["Zr", "1b", "1/3", "2/3", 0.5196], ["Mn", "1c", "2/3", "1/3", 0.4355], ["Mn", "1c", "2/3", "1/3", 0.9368], ["Mn", "3d", 0.4954, 0.5046, 0.1879], ["Mn", "3d", 0.8376, 0.1624, 0.6896], ["Zn", "1b", "1/3", "2/3", 0.8824]], "relaxed_in": "r²SCAN", "starting_structure": "a calculated one, made by putting other elements into a structure from the Materials Project or the Crystallography Open Database and relaxing it with the learned potential PET-OMat"}, "ground_state": {"method": "r²SCAN", "program": "dft", "energy_above_hull_meV_per_atom": 62, "magnetic_order": "antiferromagnetic"}, "notes_on_the_results": {"notes": ["In the calculated order, spins are opposed in 2/3 of the Mn3–Mn3 pairs at 2.52 Å and in 2/3 of the Mn4–Mn4 pairs at 2.53 Å. An element's sites are numbered as they come in the structure. The real crystal's pattern can be another.", "It isn't an altermagnet, since a translation takes one spin's atoms to the other's, which makes the two spins' bands the same at every k-point. None of the orders that were searched is one.", "The remaining notes are on the crystal's structure and ground state.", "A non-collinear magnetic order, of which none was calculated, is likely to be lower.", "In its magnetic order, a distortion strains the crystal by up to 1.1% and shifts atoms by up to 0.09 Å, which is averaged out in the structure that is given."]}}